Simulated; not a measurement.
{"material": "amorphous SiO₂/largely crystalline HfO₂ with an oxide layer of 50% Lu and 50% Sc", "family": "dipole layers between amorphous silica and largely crystalline hafnia", "design": {"dopant": "Sc", "codopant": "Lu", "share": 50}, "added_cations_1e14_per_cm2": {"Lu": 3.63, "Sc": 3.63}, "method": "Learned potentials made this structure. NEP89 quenched the two films, and PET-MAD relaxed them, and then, with every mass set to 25 u, melted the middle of the stack at 5000 K, held it at 3200 K for 4.5 ps, cooled it to 1400 K in 9 ps and then to 100 K, and relaxed it. r²SCAN at 500 eV (PAW, Γ point, dipole correction) then relaxed it for up to 12 steps, towards 0.12 eV/Å. Atoms tagged 0 stayed where the potentials put them, and those tagged 2 moved as one body. The undoped stacks' and crystalline oxides' values were calculated beforehand in the DFT code, with the same PAW files. A threshold shift is the vacuum step of a blank, which is the same stack with a layer of HfO₂, less this stack's.", "check_against_measurements": "This method missed its check: for six elements, differences between mean shifts were 0.32 V off, where 0.25 was allowed and predicting no change gives 0.44. That supports a large change's direction, and not its size. The other quantities are unchecked. No measured shift was compared for Lu. Measured with Sc alone, in other stacks: −0.05 V for a whole film of its oxide, with fixed charge taken out (Adachi et al., ECS Transactions 11(4), 157, 2007).", "limits": "There is no silicon channel, gate metal or fixed charge, and the layer was put at the interface by hand. The potentials have no explicit long-range electrostatics. PET-MAD's energies favour large dipoles more than r²SCAN's do, so it probably exaggerates differences between layers. The slab's free faces can set its gap. The melt's height is fixed by an assumed volume for each oxide, which the added thickness mostly repeats.", "note": "This is one small glass. Its step scatters from glass to glass by 0.6 to 1.2 V, depending on the layer, so only the mean of many is a prediction. A state's shares are as the DFT code divides it among the atoms, and another division would give other shares.", "zero_of_the_shifts": "The blank only adds HfO₂ to HfO₂, which should shift nothing, yet its vacuum step lies 0.26 ± 0.05 V from that of the stack with no layer, for an unknown cause. So the zero of these shifts is unsure by about that much, and those from the blank were mostly more negative than the measured ones. This layer's mean shift is negative from the blank and positive from the stack with no layer, so the calculation doesn't show which way it moves a threshold.", "threshold_shift_of_all_cells_V": {"mean": -0.151, "standard_error": 0.079, "cells": 128, "mean_from_the_stack_with_no_layer": 0.113}, "r2SCAN": {"vacuum_step_hafnia_less_silica_eV": -2.022, "slab_gap_eV": 4.15, "highest_filled_state_shares": {"O": 0.91, "Si": 0.02, "Hf": 0.01, "Lu": 0.05, "Sc": 0.01}, "lowest_empty_state_shares": {"O": 0.4, "Si": 0.0, "Hf": 0.57, "Lu": 0.02, "Sc": 0.01}, "threshold_shift_V": 0.726, "largest_force_left_eV_per_angstrom": 0.089, "dopants": {"Lu": {"effective_coordination_number": 5.7, "oxygen_bond_angstrom": 2.254, "share_of_its_oxygens_on_Si": 0.33, "share_of_its_oxygens_on_Hf": 0.62}, "Sc": {"effective_coordination_number": 4.38, "oxygen_bond_angstrom": 2.047, "share_of_its_oxygens_on_Si": 0.58, "share_of_its_oxygens_on_Hf": 0.47}}, "Si_O_Si_bridges": 41, "oxygens_on_one_Si": 14, "O_O_bonds": 0}, "structure_from_the_learned_potentials": {"cell_angstrom": [10.5, 10.5, 29.0], "elements": "O O Si O O O O Si O O O Si O O O Si O Si Si O O O O O O O Si O Si Si O O O Si O O Si O Si O Si O O O O Si O O Si O Si O O O O Si O O Si O O Si Si O O Si Si O Si Si O O O O Hf O O O O O O O O O Hf Hf O Hf Hf O O Hf O Hf O O O Hf O Hf Hf O O O O O O Hf Hf O O O Hf Hf O O Hf O Hf O O Hf O O O Hf O O O O Hf Hf O Hf O O O Hf O O O O Hf Hf O O O Lu Sc Sc O O O O O Lu Sc Lu Sc O O O Lu O", "tags": "10001001100001100100101100100110101011111001100111110011100001001111001122121112221222121112211211212121222122111212121122221221111222112111212111111111111111111111", "positions_angstrom": [[7.201, 10.261, 11.92], [10.329, 9.98, 5.656], [3.38, 1.358, 6.359], [6.757, 5.049, 8.553], [0.578, 9.381, 10.31], [6.169, 8.656, 5.856], [4.841, 9.188, 8.038], [6.656, 8.806, 11.587], [6.768, 7.122, 15.304], [3.032, 5.545, 5.431], [8.821, 7.913, 5.732], [7.364, 7.682, 6.399], [7.902, 3.769, 6.584], [9.41, 6.706, 9.391], [3.322, 2.166, 10.634], [0.332, 0.782, 6.474], [10.494, 8.426, 7.764], [4.255, 2.071, 9.317], [10.331, 9.633, 8.854], [9.469, 2.91, 8.58], [9.023, 4.335, 10.605], [4.723, 3.605, 9.18], [6.212, 4.707, 11.215], [5.357, 0.872, 9.519], [10.488, 4.592, 6.876], [1.016, 7.548, 5.465], [8.752, 2.841, 10.008], [3.54, 8.05, 6.093], [9.413, 3.357, 7.02], [6.216, 8.444, 14.545], [9.332, 1.706, 14.723], [0.295, 0.471, 8.078], [4.019, 0.675, 12.754], [10.304, 8.426, 6.134], [7.655, 7.75, 10.848], [1.853, 0.997, 6.039], [0.752, 9.818, 11.891], [10.157, 6.346, 14.313], [3.074, 0.78, 11.429], [10.205, 3.851, 13.395], [10.202, 3.092, 14.84], [9.912, 2.078, 6.152], [6.963, 6.157, 6.096], [7.151, 2.772, 9.77], [0.831, 4.919, 9.4], [3.625, 4.202, 6.197], [1.872, 6.428, 7.596], [5.463, 8.841, 10.508], [8.306, 7.906, 9.38], [3.294, 10.1, 10.282], [6.196, 4.078, 9.726], [9.275, 1.712, 10.984], [3.558, 1.579, 7.966], [3.666, 2.724, 5.508], [7.006, 2.686, 12.948], [4.734, 9.858, 9.526], [4.639, 8.544, 15.029], [4.324, 0.111, 5.892], [2.386, 6.914, 6.113], [5.187, 4.408, 6.564], [7.48, 7.823, 7.999], [10.072, 5.516, 10.249], [4.714, 9.126, 6.437], [2.556, 3.998, 7.42], [1.73, 8.941, 12.912], [9.66, 5.368, 13.093], [6.718, 4.294, 12.724], [2.767, 6.438, 16.042], [6.7, 4.818, 6.942], [1.29, 4.928, 7.832], [10.385, 6.004, 11.777], [8.788, 9.474, 9.297], [6.377, 5.758, 23.505], [1.126, 8.512, 21.744], [2.8, 2.326, 16.584], [1.118, 5.784, 21.553], [8.324, 4.565, 18.069], [1.193, 1.869, 17.932], [6.432, 1.753, 19.428], [4.63, 8.514, 21.732], [4.629, 0.539, 21.547], [6.377, 0.508, 23.5], [6.453, 4.776, 16.407], [2.874, 5.759, 23.499], [9.879, 9.632, 22.042], [8.125, 1.795, 23.137], [4.046, 3.682, 15.869], [8.125, 7.044, 23.134], [1.015, 0.429, 19.36], [2.87, 10.363, 19.944], [6.383, 7.124, 19.779], [4.626, 1.797, 23.131], [4.625, 3.262, 21.742], [4.697, 0.545, 19.356], [6.112, 4.586, 19.632], [9.876, 8.197, 23.569], [4.566, 9.51, 17.93], [8.136, 0.728, 19.425], [6.374, 8.199, 23.556], [4.622, 5.908, 19.463], [4.626, 7.049, 23.126], [9.908, 9.89, 12.825], [6.374, 2.949, 23.566], [6.456, 1.79, 15.905], [1.122, 3.26, 21.741], [9.874, 5.755, 23.505], [8.132, 8.509, 21.744], [9.818, 8.579, 17.847], [9.872, 4.379, 22.034], [9.873, 2.947, 23.562], [0.125, 7.164, 16.667], [9.943, 4.548, 19.945], [8.205, 5.98, 19.45], [2.873, 4.38, 22.034], [9.866, 1.841, 19.719], [2.88, 8.198, 23.556], [2.99, 8.19, 17.175], [9.88, 0.506, 23.513], [9.982, 3.277, 18.268], [9.768, 9.788, 19.748], [2.874, 2.948, 23.561], [2.879, 9.631, 22.03], [8.132, 0.533, 21.556], [4.628, 5.784, 21.549], [2.049, 9.086, 15.601], [1.125, 1.795, 23.133], [2.881, 0.507, 23.498], [8.002, 7.234, 17.747], [7.839, 9.869, 17.816], [6.37, 9.768, 19.885], [8.116, 0.57, 16.017], [6.376, 4.38, 22.036], [8.123, 3.255, 21.742], [1.123, 7.046, 23.133], [8.472, 1.906, 17.629], [1.222, 9.326, 18.099], [8.124, 5.783, 21.552], [1.213, 5.872, 19.454], [2.676, 7.147, 18.946], [4.16, 2.017, 18.12], [1.122, 0.537, 21.552], [2.954, 4.744, 19.927], [6.383, 9.632, 22.031], [6.31, 8.411, 18.27], [6.149, 8.108, 12.96], [9.648, 9.63, 16.053], [9.983, 7.053, 19.377], [4.847, 5.748, 15.489], [3.264, 9.819, 14.199], [8.082, 5.736, 16.195], [7.058, 9.792, 14.871], [5.449, 4.538, 13.723], [1.515, 0.762, 11.863], [1.005, 4.675, 17.84], [3.51, 1.044, 15.316], [5.139, 2.336, 14.333], [8.471, 1.013, 12.578], [6.356, 3.092, 17.698], [0.975, 5.516, 15.982], [1.245, 3.1, 15.373], [9.575, 4.141, 15.954], [4.901, 6.931, 17.628], [0.241, 8.53, 14.58], [8.018, 5.235, 13.165]]}, "structure_after_r2SCAN": {"cell_angstrom": [10.5, 10.5, 29.0], "elements": "O O Si O O O O Si O O O Si O O O Si O Si Si O O O O O O O Si O Si Si O O O Si O O Si O Si O Si O O O O Si O O Si O Si O O O O Si O O Si O O Si Si O O Si Si O Si Si O O O O Hf O O O O O O O O O Hf Hf O Hf Hf O O Hf O Hf O O O Hf O Hf Hf O O O O O O Hf Hf O O O Hf Hf O O Hf O Hf O O Hf O O O Hf O O O O Hf Hf O Hf O O O Hf O O O O Hf Hf O O O Lu Sc Sc O O O O O Lu Sc Lu Sc O O O Lu O", "tags": "10001001100001100100101100100110101011111001100111110011100001001111001122121112221222121112211211212121222122111212121122221221111222112111212111111111111111111111", "positions_angstrom": [[7.078, 10.096, 12.022], [10.329, 9.98, 5.656], [3.38, 1.358, 6.359], [6.757, 5.049, 8.553], [0.606, 9.324, 10.259], [6.169, 8.656, 5.856], [4.841, 9.188, 8.038], [6.567, 8.665, 11.56], [6.503, 6.746, 15.161], [3.032, 5.545, 5.431], [8.821, 7.913, 5.732], [7.364, 7.682, 6.399], [7.902, 3.769, 6.584], [9.399, 6.655, 9.376], [3.273, 2.127, 10.63], [0.332, 0.782, 6.474], [10.494, 8.426, 7.764], [4.239, 2.07, 9.324], [10.331, 9.633, 8.854], [9.469, 2.91, 8.58], [9.001, 4.262, 10.616], [4.723, 3.605, 9.18], [6.192, 4.677, 11.181], [5.325, 0.856, 9.561], [10.488, 4.592, 6.876], [1.016, 7.548, 5.465], [8.726, 2.783, 9.978], [3.54, 8.05, 6.093], [9.413, 3.357, 7.02], [5.963, 8.078, 14.43], [9.082, 1.428, 14.533], [0.295, 0.471, 8.078], [3.973, 0.525, 12.682], [10.304, 8.426, 6.134], [7.628, 7.687, 10.816], [1.853, 0.997, 6.039], [0.703, 9.722, 11.836], [10.001, 6.102, 14.276], [3.019, 0.711, 11.377], [10.042, 3.623, 13.264], [9.974, 2.795, 14.678], [9.912, 2.078, 6.152], [6.963, 6.157, 6.096], [7.131, 2.74, 9.721], [0.824, 4.896, 9.404], [3.625, 4.202, 6.197], [1.872, 6.428, 7.596], [5.398, 8.78, 10.472], [8.313, 7.874, 9.37], [3.237, 10.065, 10.212], [6.197, 4.06, 9.696], [9.229, 1.597, 10.893], [3.558, 1.579, 7.966], [3.666, 2.724, 5.508], [6.889, 2.524, 12.807], [4.704, 9.84, 9.514], [4.372, 8.123, 14.836], [4.324, 0.111, 5.892], [2.386, 6.914, 6.113], [5.187, 4.408, 6.564], [7.48, 7.823, 7.999], [10.04, 5.457, 10.236], [4.714, 9.126, 6.437], [2.556, 3.998, 7.42], [1.642, 8.759, 12.791], [9.517, 5.16, 13.024], [6.591, 4.126, 12.663], [2.521, 6.142, 15.865], [6.7, 4.818, 6.942], [1.29, 4.928, 7.832], [10.285, 5.917, 11.79], [8.797, 9.446, 9.326], [6.107, 5.431, 23.299], [0.857, 8.185, 21.538], [2.574, 2.022, 16.405], [0.849, 5.457, 21.347], [8.06, 4.214, 17.885], [0.975, 1.58, 17.784], [6.19, 1.413, 19.275], [4.361, 8.187, 21.527], [4.359, 0.212, 21.342], [6.107, 0.181, 23.294], [6.122, 4.454, 16.308], [2.604, 5.432, 23.293], [9.61, 9.305, 21.836], [7.855, 1.468, 22.931], [3.734, 3.408, 15.636], [7.856, 6.716, 22.929], [0.767, 0.13, 19.176], [2.62, 10.059, 19.746], [6.118, 6.795, 19.561], [4.357, 1.469, 22.925], [4.356, 2.935, 21.536], [4.446, 0.215, 19.148], [5.857, 4.258, 19.469], [9.607, 7.869, 23.363], [4.299, 9.186, 17.726], [7.888, 0.396, 19.236], [6.105, 7.872, 23.35], [4.36, 5.574, 19.263], [4.357, 6.722, 22.92], [9.838, 9.761, 12.725], [6.105, 2.622, 23.36], [6.25, 1.496, 15.709], [0.853, 2.932, 21.536], [9.604, 5.428, 23.299], [7.863, 8.182, 21.538], [9.579, 8.261, 17.691], [9.602, 4.051, 21.829], [9.603, 2.62, 23.356], [0.077, 6.908, 16.624], [9.684, 4.224, 19.746], [7.939, 5.646, 19.242], [2.603, 4.053, 21.829], [9.608, 1.522, 19.545], [2.61, 7.871, 23.35], [2.7, 7.878, 17.025], [9.61, 0.179, 23.308], [9.746, 2.946, 18.089], [9.512, 9.466, 19.562], [2.604, 2.621, 23.356], [2.61, 9.304, 21.825], [7.862, 0.206, 21.351], [4.358, 5.456, 21.343], [1.856, 8.853, 15.45], [0.855, 1.468, 22.928], [2.611, 0.18, 23.292], [7.771, 6.896, 17.54], [7.594, 9.541, 17.637], [6.097, 9.423, 19.673], [7.873, 0.234, 15.855], [6.107, 4.053, 21.83], [7.853, 2.928, 21.536], [0.854, 6.718, 22.927], [8.236, 1.563, 17.449], [0.974, 9.047, 17.937], [7.854, 5.456, 21.347], [0.943, 5.567, 19.253], [2.418, 6.839, 18.807], [3.969, 1.717, 17.919], [0.852, 0.21, 21.347], [2.686, 4.422, 19.727], [6.113, 9.304, 21.825], [6.054, 8.074, 18.047], [6.014, 7.845, 12.837], [9.424, 9.313, 15.878], [9.707, 6.735, 19.216], [4.554, 5.462, 15.331], [3.121, 9.554, 14.074], [7.77, 5.34, 16.009], [6.739, 9.408, 14.89], [5.276, 4.301, 13.6], [1.478, 0.662, 11.879], [0.756, 4.348, 17.658], [3.341, 0.743, 15.19], [4.938, 2.088, 14.157], [8.383, 0.901, 12.473], [6.124, 2.734, 17.54], [0.759, 5.242, 15.83], [0.994, 2.704, 15.213], [9.33, 3.818, 15.79], [4.617, 6.617, 17.445], [0.088, 8.298, 14.412], [7.879, 5.044, 13.196]]}, "run_times": ["melt and quench of 2 cells with the learned potential PET-MAD, 64 runs (164 atoms): 2,068 to 5,318 s each on 4 vCPUs (AMD EPYC, Intel Xeon).", "r²SCAN relaxation, 128 runs (164 atoms): 130 to 958 s each on 16 vCPUs (AMD EPYC, Intel Xeon).", "HSE06 single point, 4 runs (164 atoms): 495 to 709 s each on 16 vCPUs (AMD EPYC)."]}